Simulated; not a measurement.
{"formula": "Hg2SiSe4", "space_group": "I-4", "property": "effective masses", "method": {"name": "r²SCAN+rVV10 without spin–orbit coupling or phonons, as the bare bands' conductivity masses, averaged over each edge's carriers at 300 K", "program": "The DFT code and BoltzTraP2 26.3.1", "known_error": "In our tests against HSE06 with spin–orbit coupling, r²SCAN's mean masses were 8% off for the electrons of 12 semiconductors and 13% off for the holes of nine, which were mostly too light."}, "notes": ["A carrier's mass is the harmonic mean over directions.", "The distance to the next band is the least at one k-point, among the states within 0.1 eV of the edge.", "Spin–orbit coupling on its heavy atoms can change the masses markedly.", "Coordinates of k are in the reciprocal axes of the conventional cell.", "The remaining notes are on the crystal's structure and ground state.", "Without spin–orbit coupling, a narrow gap in r²SCAN+rVV10 of a compound of Sb, Te, Hg or Tl can be too wide as well as too narrow."], "structure": {"cell": {"a": 5.682, "c": 11.196}, "sites": [["Hg", "2a", 0, 0, 0], ["Hg", "2c", 0, 0.5, 0.25], ["Si", "2b", 0, 0, 0.5], ["Se", "8g", 0.1845, 0.2535, 0.6283]], "relaxed_in": "r²SCAN+rVV10", "starting_structure": "a calculated one from the Open Quantum Materials Database"}, "values": {"electron_mass_mₑ": 0.15, "electron_masses_by_direction_mₑ": {"in the ab plane": 0.14, "along c": 0.18}, "electron_density_of_states_mass_mₑ": 0.15, "effective_density_of_conduction_states_at_300_K_per_cm3": 1.4e+18, "conduction_bottom_at": "Γ", "distance_to_the_next_conduction_band_eV": 1.05, "hole_mass_mₑ": 0.88, "hole_masses_by_direction_mₑ": {"in the ab plane": 0.62, "along c": 5.3}, "hole_density_of_states_mass_mₑ": 1.9, "effective_density_of_valence_states_at_300_K_per_cm3": 6.6e+19, "valence_top_at": "zone-boundary point k = (0.5, 0.5, 0.5)", "distance_to_the_next_valence_band_eV": 0.0}, "ground_state": {"method": "r²SCAN+rVV10", "program": "dft", "energy_above_hull_meV_per_atom": 0, "magnetic_order": "none"}, "run_times": {"this_property": ["r²SCAN+rVV10 single point with band energies (7 atoms, 4×4×4 k-mesh, bands at 48 k-points): 17 s on 4 vCPUs (Intel Xeon).", "r²SCAN+rVV10 single point with band energies, 5 runs (7 atoms, 4×4×4 k-mesh): from 6 s (bands at 262 k-points) to 22 s (bands at 280 k-points) on 16 vCPUs, summing to 60 s.", "BoltzTraP2, band interpolation and Boltzmann transport (7 atoms, 4 bands, 679 irreducible k-points): 26 s on 4 vCPUs (Intel Xeon).", "Together these used 19 vCPU-minutes."]}}